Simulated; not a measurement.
{"film": "hydrogenated amorphous silicon nitride (SiN:H) with 20% H", "guest": "Nb", "method": "Plane-wave PAW DFT in our DFT code, at Γ, in fixed periodic cells with one added atom of the guest. Many starts were proposed by a learned potential, and r²SCAN found every structure here, with a cutoff of 330 eV, coarse grids and a held total spin. Energies are single points at those structures, with a free spin and the program's search for lower electronic states, in r²SCAN, r²SCAN+rVV10 and PBEsol at 570 eV, and in HSE06 and DD-PBE0 at 510 eV. (The cutoffs are smooth, and the program's warnings quote their upper ends, 10% higher.) Another method may prefer another site, spin or path than r²SCAN's. DD-PBE0 is PBE0 with 1/ε∞ of exact exchange, here 0.28. A full shell with a wide gap was tested for a magnetic state only in r²SCAN. There is no spin–orbit coupling, and no thermal or zero-point term. A cell's highest filled and lowest empty Kohn–Sham levels are given where they lie at the guest, shifted for its images, which can put them outside the gap.", "cells": "The film is modelled by 5 periodic cells, with no surface, which were chosen from 12 for a low energy and a wide gap. Each was built from chosen groups, with no dangling bond, by Wooten, Winer and Weaire's bond switching on our own rough springs, at a chosen 2.5 g/cm³, so its chemistry is assumed, and a deposited film has more defects. The learned potential PET-MAD-S 1.6 then relaxed each, with or without a brief anneal, and kept whichever of 40 or more local disturbances lowered it, and r²SCAN+rVV10 relaxed it to zero stress. This record uses 4 of them. Once relaxed, the fourth has one twofold N.", "check_against_measurements": "We found no measured energy of solution or charge level to check these against. Ten ions' bonds in silica, two silicate glasses and As₂Se₃ were a mean of 3.7% from those in X-ray absorption, and mostly too long, which missed our mark of 3%. The measured ions have compensating charges nearby, which these lack, and six are in a glass of another composition.", "known_errors": "Cells scatter by a median 0.14 eV, and in 10 trials another seed's first search moved the stablest energy by a mean of 0.15 eV (each about 6% of a typical one), and at worst by 0.65 eV. In cells four times as large, 9 energies at charge +1 moved by a mean of 0.02 eV (about 1%), 16 at +2 by 0.10 eV (2%), and 10 at higher charges by 0.25 eV (5%), and at worst by 0.53 eV. About a tenth of charged sites have a potential that is centred away from the guest, and can be further off. VASP's r²SCAN, at the same structures, differed from 21 energies of solution by a mean of 0.04 eV (1.5%). A search twice as hard found a site over 0.1 eV lower for 16 of 81 charges, and ended that much higher for 3. Real films have rarer and deeper sites, and other defects, than a few small cells do, and their density may differ.", "film_alone": {"atoms_in_a_cell": {"Si": 44, "N": 62, "H": 26}, "density_g_per_cm3": 2.55, "r²SCAN_permittivity_at_Γ_as_a_median_of_three_cells": {"static": 6.71, "optical": 3.53}, "gap_at_Γ_eV": {"r²SCAN": 4.3, "r²SCAN+rVV10": 4.19, "PBEsol": 3.71, "HSE06": 5.17, "DD-PBE0": 6.19}, "flaws_summed_over_these_cells": {"N with 4 bonds": 1, "N with 2 bonds": 1}}, "definitions": "An energy of solution is that of moving one atom from its own crystal (bcc Nb, relaxed in each semilocal method on a dense mesh), or from the vacuum, to the lowest site found in a cell. Any electrons go to or from the middle of that method's gap. A real contact sets another Fermi level, and each eV higher adds the charge × 1 eV, so a negative energy needn't mean that the metal dissolves. A charge is the whole cell's, and needn't be the guest's oxidation state. Its images are corrected by Kumagai and Oba's scheme. Charges from 0 to +4 were tried. A learned potential relaxed over 100 starts in a cell, in its voids and its bonds, and at each charge r²SCAN relaxed the lowest few and some others. In cell 1 r²SCAN also started from low sites found there for V. The guest replaces no atom, so a slow reaction with the film could end lower. A charge has values only if r²SCAN leaves no loose electron, hole or spin in the film in at least half of the cells, though the film's own bonds may take up or give a pair of electrons. A level under 0 or over the gap lies in a band. Two of the film's atoms count as bonded up to 0.33 Å over their covalent radii's sum, unless both are Si, Ge, B or P and they share two or more N, O or C neighbours. A bond is listed as broken or made only if their distance also changes by over 0.5 Å, and a metal's contacts with metals, Si or Ge aren't listed.", "stablest_charge_at_mid-gap": {"r²SCAN": "0", "r²SCAN+rVV10": "0", "PBEsol": "0", "HSE06": "0", "DD-PBE0": "0"}, "its_mean_energy_of_solution_eV": {"from_its_crystal": {"r²SCAN": 0.74, "r²SCAN+rVV10": 0.6, "PBEsol": 1.03}, "from_the_free_atom": {"r²SCAN": -5.68, "r²SCAN+rVV10": -6.16, "PBEsol": -6.67, "HSE06": -5.26, "DD-PBE0": -5.21}}, "references'_moments_μB": {"the_free_atom": 5.0}, "mean_charge_levels_over_the_valence_edge_eV": {"r²SCAN": {"+4/+3": -0.29, "+3/+2": 0.6, "+2/+1": 0.81, "+1/0": 1.68}, "r²SCAN+rVV10": {"+4/+3": -0.29, "+3/+2": 0.58, "+2/+1": 0.81, "+1/0": 1.66}, "PBEsol": {"+4/+3": -0.34, "+3/+2": 0.44, "+2/+1": 0.55, "+1/0": 1.54}, "HSE06": {"+4/+3": 0.33, "+3/+2": 1.35, "+2/+1": 1.48, "+1/0": 2.32}, "DD-PBE0": {"+4/+3": 0.85, "+3/+2": 1.91, "+2/+1": 2.03, "+1/0": 2.85}}, "methods_agree_on": {"the_stablest_charge": true, "the_sign_from_its_crystal": true, "the_sign_from_the_free_atom": true}, "by_charge": {"0": {"mean_from_its_crystal_eV": {"r²SCAN": 0.74, "r²SCAN+rVV10": 0.6, "PBEsol": 1.03}, "mean_from_the_free_atom_eV": {"r²SCAN": -5.68, "r²SCAN+rVV10": -6.16, "PBEsol": -6.67, "HSE06": -5.26, "DD-PBE0": -5.21}, "r²SCAN_lowest_sites": {"cell 1": {"from_its_crystal_eV": 0.87, "film's_bonds_changed": {"broken": {"Si–N": 1, "N–H": 2}, "made": {"Si–H": 1}}, "neighbours_Å": "H 1.73, N 2.09, N 2.23, N 2.39, N 2.39, N 2.50, N 2.53, Si 2.71", "guest's_Bader_charge_e": 2.07, "cell's_moment_μB": 1.0, "guest's_Hirshfeld_moment_μB": 0.82, "highest_filled_level": {"over_the_film's_valence_edge_eV": 0.86, "share_on_the_guest": 0.61}, "lowest_empty_level": {"over_the_film's_valence_edge_eV": 2.56, "share_on_the_guest": 0.57}, "atoms_within_3.6_Å_of_the_guest_xyz": "H -0.34 -0.52 -1.62; N 1.65 -1.27 -0.11; N -2.13 0.63 -0.06; N -0.29 2.14 -1.02; N 1.90 1.45 0.10; N -0.43 -2.20 1.10; N -0.14 1.74 1.83; Si 0.60 2.59 0.47; Si 0.81 -2.75 -0.06; Si -2.01 2.26 -0.49; H 1.88 0.68 -2.46; Si -0.27 -1.67 2.78; N 1.11 -0.67 3.01; H 0.05 -3.05 -1.28; H -1.54 -1.50 -2.52; Si 2.85 1.09 -1.43; Si 0.85 1.04 3.15; N -1.69 -0.63 2.94; Si 3.35 -1.13 0.18"}, "cell 2": {"from_its_crystal_eV": 1.3, "film's_bonds_changed": {"broken": {"Si–H": 1, "N–H": 3}, "made": {"Si–H": 1, "N–H": 1}}, "neighbours_Å": "H 1.78, H 1.79, N 2.04, N 2.17, N 2.20, N 2.53", "guest's_Bader_charge_e": 2.0, "cell's_moment_μB": 1.0, "guest's_Hirshfeld_moment_μB": 0.78, "highest_filled_level": {"over_the_film's_valence_edge_eV": 1.64, "share_on_the_guest": 0.56}, "lowest_empty_level": {"over_the_film's_valence_edge_eV": 3.09, "share_on_the_guest": 0.58}, "atoms_within_3.6_Å_of_the_guest_xyz": "H -1.12 -0.76 -1.16; H -0.55 1.02 -1.37; N -1.09 1.22 1.22; N 0.86 -1.99 -0.17; N 1.19 1.84 -0.26; N 0.69 -0.18 2.43; Si -0.08 1.43 2.60; N -1.19 -2.22 1.56; Si 0.91 1.99 -2.01; N 2.86 -0.13 -0.85; Si 2.52 -1.72 -0.28; H -1.92 0.40 -2.36; H 0.99 0.77 -2.85; Si 2.87 1.29 0.11; Si -0.26 -3.12 0.34; H -2.35 0.07 2.14; H -2.87 -1.38 -0.16; Si -0.04 -1.76 2.85; Si 0.72 3.25 0.68; Si -2.01 2.62 0.85; H 2.94 0.00 -1.86; Si 2.46 -0.33 2.47"}, "cell 3": {"from_its_crystal_eV": 0.92, "film's_bonds_changed": {"broken": {"N–H": 2}}, "neighbours_Å": "H 1.76, H 1.77, N 2.10, N 2.26, N 2.34, N 2.39, N 2.47", "guest's_Bader_charge_e": 1.96, "cell's_moment_μB": 1.0, "guest's_Hirshfeld_moment_μB": 0.8, "highest_filled_level": {"over_the_film's_valence_edge_eV": 1.82, "share_on_the_guest": 0.61}, "lowest_empty_level": {"over_the_film's_valence_edge_eV": 3.35, "share_on_the_guest": 0.58}, "atoms_within_3.6_Å_of_the_guest_xyz": "H 0.74 -1.45 0.66; H -1.13 -0.90 1.02; N 0.80 1.92 -0.26; N 0.67 0.67 2.05; N -1.54 1.69 0.52; N 1.36 -0.40 -1.92; N -0.82 -1.92 -1.33; H -0.50 -2.54 -0.59; H -2.42 1.67 0.01; Si 2.48 1.65 -0.22; Si -0.45 3.04 0.00; Si 0.33 -1.65 -2.65; Si -0.13 -0.19 3.28; Si 1.41 1.16 -2.78; N 3.34 0.10 -0.02; Si -2.03 1.55 2.23; N -0.31 1.51 -3.11; H 2.00 -1.07 2.64; Si 3.10 -0.66 -1.51; Si 1.87 1.84 2.43; N -1.86 0.03 3.06"}, "cell 4": {"film's_bonds_changed": {"broken": {"Si–N": 3, "Si–H": 1}, "made": {"Si–N": 2}}, "neighbours_Å": "H 1.80, N 2.08, N 2.39, N 2.45, N 2.46, Si 2.57, Si 2.70", "guest's_Bader_charge_e": 1.53, "cell's_moment_μB": 1.0, "guest's_Hirshfeld_moment_μB": 0.75, "highest_filled_level": {"over_the_film's_valence_edge_eV": 1.56, "share_on_the_guest": 0.58}, "lowest_empty_level": {"over_the_film's_valence_edge_eV": 3.25, "share_on_the_guest": 0.59}, "atoms_within_3.6_Å_of_the_guest_xyz": "H -0.73 -0.71 -1.48; N 1.36 1.53 0.37; N 0.37 0.38 2.33; N 0.60 -2.08 1.16; N -1.77 -1.37 1.02; Si 1.79 -0.92 -1.61; Si -0.32 1.72 -2.06; H -2.54 -1.31 0.35; Si 1.83 1.32 1.96; H 1.48 -2.48 0.90; Si 0.69 -1.26 2.69; Si -0.91 -2.86 0.81; Si 1.36 3.06 -0.21; N -0.06 3.24 -1.13; N 3.27 -0.11 -1.16; N -1.09 -3.30 -0.87"}}}, "+1": {"mean_from_its_crystal_eV": {"r²SCAN": 1.21, "r²SCAN+rVV10": 1.03, "PBEsol": 1.34}, "mean_from_the_free_atom_eV": {"r²SCAN": -5.21, "r²SCAN+rVV10": -5.73, "PBEsol": -6.36, "HSE06": -4.99, "DD-PBE0": -4.96}, "r²SCAN_lowest_sites": {"cell 1": {"from_its_crystal_eV": 1.91, "charge_correction_in_that_eV": 0.3, "film's_bonds_changed": {"broken": {"Si–N": 1, "N–H": 2}, "made": {"Si–H": 1, "N–H": 1}}, "neighbours_Å": "N 1.98, N 2.17, N 2.25, N 2.30, N 2.88", "guest's_Bader_charge_e": 1.81, "cell's_moment_μB": 2.0, "guest's_Hirshfeld_moment_μB": 1.54, "highest_filled_level": {"over_the_film's_valence_edge_eV": 1.09, "share_on_the_guest": 0.6}, "lowest_empty_level": {"over_the_film's_valence_edge_eV": 2.36, "share_on_the_guest": 0.61}, "atoms_within_3.6_Å_of_the_guest_xyz": "N -1.57 0.81 -0.88; N 0.55 1.83 1.02; N 0.35 -2.19 0.41; N -0.92 -0.49 2.05; Si 0.50 -1.64 2.09; N 1.80 -0.53 2.18; N 0.38 2.30 -1.84; Si 1.34 2.62 -0.40; N 2.47 -1.31 -1.10; Si -1.31 2.43 -1.33; Si 1.58 1.18 2.38; Si 1.51 -2.68 -0.83; Si -2.53 -1.27 1.60; N 2.74 1.69 -0.74; H 2.37 -1.03 -2.07; Si -3.26 0.51 -0.74; Si -0.88 2.95 1.53; N -3.30 -1.08 0.02; Si -1.01 -3.34 0.41; H -1.64 -3.03 -0.88; Si -1.08 0.78 3.31; H 0.67 -2.87 -2.02"}, "cell 2": {"from_its_crystal_eV": 1.71, "charge_correction_in_that_eV": 0.27, "film's_bonds_changed": {"broken": {"Si–H": 1, "N–H": 3}, "made": {"Si–H": 1, "N–H": 1}}, "neighbours_Å": "H 1.73, H 1.74, N 2.03, N 2.04, N 2.28, N 2.47, N 2.80, N 2.86", "guest's_Bader_charge_e": 2.21, "cell's_moment_μB": 0, "lowest_empty_level": {"over_the_film's_valence_edge_eV": 1.92, "share_on_the_guest": 0.52}, "atoms_within_3.6_Å_of_the_guest_xyz": "H -0.18 0.22 -1.71; H -1.43 -0.44 -0.88; N 0.84 -1.84 -0.19; N -1.07 1.30 1.14; N 1.07 1.96 -0.45; N 0.72 -0.05 2.36; N -1.17 -2.07 1.49; N 2.70 0.00 -0.94; Si -0.06 1.56 2.51; Si 2.54 -1.60 -0.36; Si -0.28 -3.03 0.31; H -1.98 0.60 -2.34; H -2.34 0.21 2.09; Si 2.81 1.44 -0.01; H -2.92 -1.19 -0.18; Si -0.02 -1.63 2.80; Si 0.98 2.23 -2.20; H 2.67 0.11 -1.95; H 0.95 1.06 -3.07; Si 2.49 -0.20 2.39; Si -1.99 2.73 0.77; Si 0.70 3.39 0.55; N 3.08 -1.34 1.25"}, "cell 3": {"from_its_crystal_eV": 1.21, "charge_correction_in_that_eV": 0.26, "film's_bonds_changed": {"broken": {"N–H": 2}}, "neighbours_Å": "H 1.74, H 1.76, N 2.04, N 2.08, N 2.29, N 2.38, N 2.56", "guest's_Bader_charge_e": 2.23, "cell's_moment_μB": 0, "lowest_empty_level": {"over_the_film's_valence_edge_eV": 1.79, "share_on_the_guest": 0.6}, "atoms_within_3.6_Å_of_the_guest_xyz": "H -1.30 -0.83 0.81; H 0.43 -1.53 0.74; N 0.71 1.89 -0.30; N 0.60 0.55 1.92; N -1.62 1.58 0.37; N 1.21 -0.42 -2.01; N -0.95 -1.91 -1.41; H -0.65 -2.59 -0.70; H -2.49 1.49 -0.16; Si 2.40 1.67 -0.36; Si -0.59 3.01 -0.13; N 3.14 0.06 -0.12; Si -0.24 -0.27 3.19; Si 0.18 -1.69 -2.75; Si -2.16 1.47 2.09; Si 1.28 1.12 -2.92; H 1.87 -1.14 2.60; Si 1.79 1.81 2.29; Si 2.96 -0.70 -1.63; N -1.96 -0.05 2.92; N -0.43 1.48 -3.24"}, "cell 4": {"from_its_crystal_eV": 0.02, "charge_correction_in_that_eV": 0.25, "film's_bonds_changed": {"broken": {"Si–N": 3, "Si–H": 1}, "made": {"Si–N": 2}}, "neighbours_Å": "H 1.77, N 2.02, N 2.34, N 2.37, N 2.39, Si 2.70", "guest's_Bader_charge_e": 1.79, "cell's_moment_μB": 0, "highest_filled_level": {"over_the_film's_valence_edge_eV": -0.05, "share_on_the_guest": 0.28}, "lowest_empty_level": {"over_the_film's_valence_edge_eV": 1.91, "share_on_the_guest": 0.55}, "atoms_within_3.6_Å_of_the_guest_xyz": "H -1.52 0.56 -0.71; N 1.39 1.44 0.33; N 0.42 0.36 2.27; N 0.66 -2.01 1.06; N -1.70 -1.37 0.97; Si 1.86 -0.98 -1.69; Si -0.27 1.68 -2.18; H -2.48 -1.30 0.32; H 1.56 -2.39 0.80; Si 1.91 1.28 1.93; Si 0.75 -1.28 2.65; Si -0.83 -2.86 0.75; Si 1.41 2.98 -0.27; N -0.03 3.12 -1.16; N 3.29 -0.13 -1.20; N -1.00 -3.22 -0.96; Si -0.84 1.09 3.32"}}}, "+2": {"mean_from_its_crystal_eV": {"r²SCAN": 2.55, "r²SCAN+rVV10": 2.32, "PBEsol": 2.64}, "mean_from_the_free_atom_eV": {"r²SCAN": -3.87, "r²SCAN+rVV10": -4.44, "PBEsol": -5.06, "HSE06": -3.89, "DD-PBE0": -3.89}, "r²SCAN_lowest_sites": {"cell 1": {"from_its_crystal_eV": 3.12, "charge_correction_in_that_eV": 1.11, "film's_bonds_changed": {"broken": {"Si–N": 1, "N–H": 2}, "made": {"Si–H": 1, "N–H": 1}}, "neighbours_Å": "N 1.93, N 2.16, N 2.21, N 2.33, N 2.68, N 2.85, N 2.88", "guest's_Bader_charge_e": 2.13, "cell's_moment_μB": 1.0, "guest's_Hirshfeld_moment_μB": 0.86, "highest_filled_level": {"over_the_film's_valence_edge_eV": -0.74, "share_on_the_guest": 0.62}, "lowest_empty_level": {"over_the_film's_valence_edge_eV": 0.85, "share_on_the_guest": 0.59}, "atoms_within_3.6_Å_of_the_guest_xyz": "N -1.61 0.78 -0.73; N 0.46 1.81 1.08; N 0.23 -2.14 0.49; N -1.00 -0.45 2.06; N 2.21 -1.17 -0.96; Si 0.41 -1.63 2.19; N 0.29 2.25 -1.74; N 1.71 -0.52 2.25; Si 1.27 2.65 -0.32; Si -1.39 2.44 -1.23; H 2.18 -0.96 -1.96; Si 1.40 -2.68 -0.74; Si 1.49 1.20 2.46; N 2.66 1.72 -0.66; Si -2.64 -1.26 1.68; Si -3.35 0.50 -0.64; H 0.56 -2.86 -1.94; Si -0.98 2.96 1.62; Si -1.13 -3.33 0.50; H -1.75 -3.01 -0.79; N -3.42 -1.08 0.10"}, "cell 2": {"from_its_crystal_eV": 3.27, "charge_correction_in_that_eV": 1.01, "film's_bonds_changed": {"broken": {"N–H": 1}}, "neighbours_Å": "H 1.78, N 1.93, N 2.30, N 2.37, N 2.45, N 2.46", "guest's_Bader_charge_e": 2.12, "cell's_moment_μB": 1.0, "guest's_Hirshfeld_moment_μB": 0.84, "highest_filled_level": {"over_the_film's_valence_edge_eV": -0.55, "share_on_the_guest": 0.64}, "lowest_empty_level": {"over_the_film's_valence_edge_eV": 1.02, "share_on_the_guest": 0.59}, "atoms_within_3.6_Å_of_the_guest_xyz": "H 1.18 -0.08 -1.33; N -0.96 -1.67 -0.12; N 1.42 1.62 0.79; N -1.73 0.58 -1.50; N -0.57 0.49 2.34; N 1.29 -1.73 1.18; H 2.11 1.48 0.03; H -2.51 0.28 -0.91; H 0.25 1.03 2.66; Si -0.30 -2.56 1.26; H 0.81 0.86 -2.72; N -0.06 2.82 -1.10; Si -1.71 2.32 -1.17; Si 0.53 3.11 0.45; Si -1.58 1.96 2.02; N -2.39 2.13 0.50; H 2.88 -1.04 -1.36; Si -1.83 -2.55 -1.40; Si 2.23 -2.67 -0.04; H 1.28 -3.08 -1.08"}, "cell 3": {"from_its_crystal_eV": 2.67, "charge_correction_in_that_eV": 1.03, "film's_bonds_changed": {"broken": {"N–H": 1}}, "neighbours_Å": "H 1.77, N 2.03, N 2.22, N 2.33, N 2.35, N 2.41", "guest's_Bader_charge_e": 2.08, "cell's_moment_μB": 1.0, "guest's_Hirshfeld_moment_μB": 0.86, "highest_filled_level": {"over_the_film's_valence_edge_eV": -0.51, "share_on_the_guest": 0.68}, "lowest_empty_level": {"over_the_film's_valence_edge_eV": 0.93, "share_on_the_guest": 0.59}, "atoms_within_3.6_Å_of_the_guest_xyz": "H 0.57 -1.46 0.82; N 0.87 1.83 -0.16; N -1.45 1.59 0.54; N 1.37 -0.42 -1.83; N 0.92 0.50 2.10; N -0.80 -1.90 -1.24; H 1.60 -0.27 1.99; H -0.51 -2.63 -0.58; H -2.33 1.56 0.02; Si -0.39 3.02 0.04; Si 2.57 1.63 -0.19; Si 0.37 -1.70 -2.60; Si 1.47 1.12 -2.75; N 3.35 0.05 0.06; Si -2.01 1.51 2.25; N -0.26 1.46 -3.05; Si -0.06 -0.23 3.40; N -1.74 -0.06 2.99; Si 3.14 -0.70 -1.45"}, "cell 4": {"from_its_crystal_eV": 1.14, "charge_correction_in_that_eV": 1.03, "film's_bonds_changed": {"broken": {"Si–N": 3, "Si–H": 1}, "made": {"Si–N": 2, "Si–H": 1}}, "neighbours_Å": "N 2.01, H 2.06, N 2.25, N 2.27, N 2.33, Si 2.69", "guest's_Bader_charge_e": 1.76, "cell's_moment_μB": 1.0, "guest's_Hirshfeld_moment_μB": 0.86, "highest_filled_level": {"over_the_film's_valence_edge_eV": -0.57, "share_on_the_guest": 0.63}, "lowest_empty_level": {"over_the_film's_valence_edge_eV": 1.0, "share_on_the_guest": 0.59}, "atoms_within_3.6_Å_of_the_guest_xyz": "N 1.27 1.55 0.22; H -0.49 0.78 -1.84; N 0.38 0.42 2.17; N 0.60 -1.94 1.01; N -1.75 -1.25 0.88; Si 1.84 -0.92 -1.74; H -2.54 -1.19 0.23; H 1.51 -2.29 0.73; Si 1.84 1.38 1.82; Si 0.71 -1.20 2.60; Si -0.91 -2.78 0.68; Si -0.42 2.19 -2.53; Si 1.33 3.10 -0.35; N -1.05 -3.09 -1.04; N 3.24 -0.04 -1.28; N -0.12 3.29 -1.26; Si -0.90 1.18 3.21"}}}, "+3": {"mean_from_its_crystal_eV": {"r²SCAN": 4.09, "r²SCAN+rVV10": 3.83, "PBEsol": 4.05}, "mean_from_the_free_atom_eV": {"r²SCAN": -2.33, "r²SCAN+rVV10": -2.93, "PBEsol": -3.65, "HSE06": -2.66, "DD-PBE0": -2.71}, "r²SCAN_lowest_sites": {"cell 1": {"from_its_crystal_eV": 5.18, "charge_correction_in_that_eV": 2.25, "film's_bonds_changed": {"broken": {"N–H": 1}}, "neighbours_Å": "H 1.80, N 1.91, N 2.12, N 2.27, N 2.33, N 2.36, N 2.40", "guest's_Bader_charge_e": 2.37, "cell's_moment_μB": 0, "lowest_empty_level": {"over_the_film's_valence_edge_eV": 0.11, "share_on_the_guest": 0.59}, "atoms_within_3.6_Å_of_the_guest_xyz": "H -0.91 -1.35 0.77; N 1.37 -0.41 1.26; N -2.02 0.38 -0.52; N 1.58 -0.73 -1.45; N -0.80 -1.63 -1.47; N -0.20 2.14 0.97; N 1.00 1.82 -1.20; H 1.80 1.80 -0.52; H -1.14 -2.32 -0.82; Si 2.54 -1.03 0.11; Si -2.70 -0.72 0.85; N -1.82 0.04 2.31; Si -2.05 -0.57 -2.04; Si 1.73 0.79 -2.42; Si 0.64 -2.05 -2.29; Si -1.74 1.80 1.95; Si 0.12 3.18 -0.46; Si -2.50 2.08 -0.70; Si 1.54 -0.07 3.01; Si 1.27 2.57 2.02"}, "cell 2": {"from_its_crystal_eV": 4.15, "charge_correction_in_that_eV": 1.87, "film's_bonds_changed": {"broken": {"Si–N": 1}, "made": {"Si–N": 2}}, "neighbours_Å": "N 2.08, N 2.27, N 2.30, N 2.42, N 2.47, N 2.67", "guest's_Bader_charge_e": 1.82, "cell's_moment_μB": 2.0, "guest's_Hirshfeld_moment_μB": 1.65, "highest_filled_level": {"over_the_film's_valence_edge_eV": -0.11, "share_on_the_guest": 0.7}, "lowest_empty_level": {"over_the_film's_valence_edge_eV": 1.82, "share_on_the_guest": 0.6}, "atoms_within_3.6_Å_of_the_guest_xyz": "N 0.91 1.78 -0.57; N -1.85 1.21 -0.51; N -1.70 -1.24 -0.94; N -0.29 -2.21 0.95; N -1.76 -0.14 1.73; N 2.53 0.23 0.79; Si -2.66 -0.26 0.19; H 2.86 0.00 -0.15; Si 2.12 1.96 0.65; H 1.22 0.55 -2.71; Si -0.98 -1.54 2.42; H 0.74 -0.17 3.06; Si -1.71 -2.77 -0.08; Si 0.09 3.18 -1.15; Si -2.06 1.50 -2.26; H 1.60 2.32 1.98; Si -2.21 2.70 0.39"}, "cell 3": {"from_its_crystal_eV": 3.38, "charge_correction_in_that_eV": 1.69, "film's_bonds_changed": {"broken": {"Si–N": 4}, "made": {"Si–N": 4}}, "neighbours_Å": "N 2.06, N 2.10, N 2.43, N 2.48, N 2.58, N 2.75", "guest's_Bader_charge_e": 1.82, "cell's_moment_μB": 2.0, "guest's_Hirshfeld_moment_μB": 1.53, "highest_filled_level": {"over_the_film's_valence_edge_eV": -0.27, "share_on_the_guest": 0.67}, "lowest_empty_level": {"over_the_film's_valence_edge_eV": 1.1, "share_on_the_guest": 0.65}, "atoms_within_3.6_Å_of_the_guest_xyz": "N -1.42 1.09 -1.01; N 1.37 1.55 -0.33; N 1.46 -1.91 0.34; N 1.45 0.23 2.00; N -2.31 -1.14 0.19; N -0.56 -2.27 -1.45; Si 2.53 0.98 0.77; Si -2.84 0.47 -0.27; H -1.23 -0.03 -2.69; H -0.92 2.63 1.22; Si 0.17 -3.05 -0.04; Si 1.90 -1.45 2.07; Si 2.72 -1.52 -0.88; N -0.77 -2.94 1.43; Si -1.90 1.90 2.04; H -1.23 1.02 3.00; Si -1.19 2.41 -2.11; Si -2.31 -2.22 -1.20; Si 0.25 -1.72 -2.97; N 1.96 -1.49 -2.50; Si 1.26 3.17 -0.88; N 3.54 -0.30 0.13; Si -2.35 -2.13 1.63"}, "cell 4": {"from_its_crystal_eV": 3.66, "charge_correction_in_that_eV": 2.17, "film's_bonds_changed": {"broken": {"Si–N": 3, "Si–H": 1}, "made": {"Si–N": 2, "Si–H": 1}}, "neighbours_Å": "N 2.01, H 2.06, N 2.21, N 2.23, N 2.29, Si 3.11", "guest's_Bader_charge_e": 1.82, "cell's_moment_μB": 2.0, "guest's_Hirshfeld_moment_μB": 1.47, "highest_filled_level": {"over_the_film's_valence_edge_eV": -1.25, "share_on_the_guest": 0.61}, "lowest_empty_level": {"over_the_film's_valence_edge_eV": 0.21, "share_on_the_guest": 0.43}, "atoms_within_3.6_Å_of_the_guest_xyz": "N 1.29 1.54 0.17; H -0.49 0.77 -1.85; N 0.38 0.44 2.13; N 0.61 -1.91 0.97; N -1.74 -1.23 0.85; H -2.52 -1.17 0.19; H 1.54 -2.25 0.71; Si 1.85 1.39 1.78; Si 0.71 -1.19 2.57; Si -0.89 -2.77 0.64; Si 2.12 -1.01 -2.04; Si -0.45 2.19 -2.53; Si 1.34 3.10 -0.39; N -1.03 -3.07 -1.08; Si -0.90 1.20 3.19; N 3.27 -0.05 -1.32; N -0.13 3.29 -1.27"}}}, "+4": {"mean_from_its_crystal_eV": {"r²SCAN": 6.53, "r²SCAN+rVV10": 6.22, "PBEsol": 6.25}, "mean_from_the_free_atom_eV": {"r²SCAN+rVV10": -0.54, "PBEsol": -1.46, "HSE06": -0.41, "DD-PBE0": -0.46}, "r²SCAN_lowest_sites": {"cell 1": {"from_its_crystal_eV": 7.1, "charge_correction_in_that_eV": 3.68, "film's_bonds_changed": {"broken": {"Si–N": 1}, "made": {"Si–N": 1}}, "neighbours_Å": "N 1.91, N 2.12, N 2.20, N 2.21, N 2.31, N 2.37", "guest's_Bader_charge_e": 2.16, "cell's_moment_μB": 1.0, "guest's_Hirshfeld_moment_μB": 0.75, "highest_filled_level": {"over_the_film's_valence_edge_eV": -1.29, "share_on_the_guest": 0.61}, "lowest_empty_level": {"over_the_film's_valence_edge_eV": 0.26, "share_on_the_guest": 0.56}, "atoms_within_3.6_Å_of_the_guest_xyz": "N -1.84 0.23 -0.46; N 1.03 1.55 -1.01; N -0.21 1.84 1.19; N 1.25 -1.02 1.52; N 1.62 -1.08 -1.25; N -0.82 -1.92 -1.12; H 1.84 1.60 -0.33; H 0.68 -1.86 1.68; H -1.20 -2.52 -0.39; Si -2.04 -0.86 -1.78; Si 1.75 0.42 -2.22; Si 2.47 -1.44 0.31; Si 0.09 2.95 -0.25; Si -1.77 1.28 2.16; Si -2.52 1.81 -0.46; Si 0.57 -2.38 -2.00; N -1.90 -0.55 2.62; Si 1.21 2.23 2.26; N -1.49 3.09 -0.84; N -1.56 -0.07 -3.19; N 2.75 1.93 1.25"}, "cell 2": {"from_its_crystal_eV": 6.6, "charge_correction_in_that_eV": 3.47, "film's_bonds_changed": {"broken": {"Si–N": 1}, "made": {"Si–N": 3}}, "neighbours_Å": "N 2.00, N 2.21, N 2.28, N 2.36, N 2.46, N 2.66", "guest's_Bader_charge_e": 2.16, "cell's_moment_μB": 1.0, "guest's_Hirshfeld_moment_μB": 0.88, "highest_filled_level": {"over_the_film's_valence_edge_eV": -1.75, "share_on_the_guest": 0.62}, "lowest_empty_level": {"over_the_film's_valence_edge_eV": -0.29, "share_on_the_guest": 0.67}, "atoms_within_3.6_Å_of_the_guest_xyz": "N 0.78 1.81 -0.35; N -1.64 -1.20 -0.87; N -1.86 1.23 -0.44; N -0.25 -2.13 1.00; N -1.71 -0.06 1.77; N 2.49 0.26 0.89; Si -2.69 -0.25 0.28; H 2.90 0.08 -0.04; Si 2.09 2.00 0.79; H 1.06 0.71 -2.74; Si -0.94 -1.47 2.49; Si -1.68 -2.75 -0.02; H 0.77 -0.10 3.16; N 2.30 -1.67 -1.68; Si -2.09 1.55 -2.20; Si 0.04 3.25 -1.07; H 2.82 -0.84 -1.96; H 1.59 2.36 2.13; Si -2.24 2.74 0.46; N -1.80 0.15 -3.11"}, "cell 3": {"from_its_crystal_eV": 5.36, "charge_correction_in_that_eV": 3.13, "film's_bonds_changed": {"broken": {"Si–N": 4}, "made": {"Si–N": 4}}, "neighbours_Å": "N 1.98, N 2.02, N 2.30, N 2.35, N 2.56, N 2.69, N 2.93", "guest's_Bader_charge_e": 2.16, "cell's_moment_μB": 1.0, "guest's_Hirshfeld_moment_μB": 0.85, "highest_filled_level": {"over_the_film's_valence_edge_eV": -1.25, "share_on_the_guest": 0.67}, "lowest_empty_level": {"over_the_film's_valence_edge_eV": 0.06, "share_on_the_guest": 0.58}, "atoms_within_3.6_Å_of_the_guest_xyz": "N -1.72 0.87 0.43; N 1.19 1.33 0.95; N -0.95 -0.77 -1.95; N -0.25 1.60 -1.70; N 1.63 -1.66 -1.06; N -0.87 -2.54 -0.07; Si -0.01 -2.22 -1.59; H -1.92 -0.95 -1.72; Si -1.56 2.26 -0.58; H 0.58 2.21 -1.77; N 1.16 -2.05 1.75; Si 2.47 -1.74 0.60; Si 1.01 3.00 0.54; Si -0.72 0.59 -3.09; Si 2.21 0.76 2.25; Si -3.09 0.17 1.20; Si -0.12 -3.20 1.40; N -2.77 -1.47 1.57; N -0.62 3.52 0.17"}, "cell 4": {"charge_correction_in_that_eV": 3.89, "film's_bonds_changed": {"broken": {"Si–N": 3, "Si–H": 1}, "made": {"Si–N": 2, "Si–H": 1}}, "neighbours_Å": "N 1.97, H 2.05, N 2.17, N 2.19, N 2.19", "guest's_Bader_charge_e": 2.13, "cell's_moment_μB": 1.0, "guest's_Hirshfeld_moment_μB": 0.88, "lowest_empty_level": {"over_the_film's_valence_edge_eV": -1.4, "share_on_the_guest": 0.62}, "atoms_within_3.6_Å_of_the_guest_xyz": "N 1.41 1.37 0.07; H -0.21 0.65 -1.93; N 0.47 0.40 2.09; N 0.77 -1.87 0.84; N -1.59 -1.29 0.79; H -2.40 -1.22 0.15; H 1.74 -2.14 0.59; Si 0.84 -1.24 2.50; Si 1.99 1.30 1.72; Si -0.71 -2.82 0.54; Si -0.28 2.08 -2.63; Si 1.51 2.97 -0.49; N 0.02 3.15 -1.33; N -0.87 -3.15 -1.17; Si -0.79 1.15 3.18; Si 2.42 -1.18 -2.25"}}}}, "doubts": ["Some of these results are doubtful; see the notes after them."], "notes_on_the_results": {"doubts": ["No lower charge than the stablest was tried.", "At charge +3 in cell 4, the guest binds to or undoes a flaw of the cell's own (N with 2 bonds), which may hold some of the charge, and may be rarer in a real film.", "At charge +3, the cells' sites rank quite differently in PBEsol than in r²SCAN, so the mean there is probably too high, and its levels unsure.", "At charge +4 in cell 4, the guest binds to or undoes a flaw of the cell's own (N with 2 bonds), which may hold some of the charge, and may be rarer in a real film."]}, "run_times": ["the guest's starting places, by geometry alone, 4 runs: 10 to 12 s each on 4 vCPUs (AMD EPYC 9755).", "relaxations with a learned potential, and not DFT, 40 runs (133 atoms): 4 to 40 s each on one shared H100.", "relaxations at each charge, in r²SCAN at the searches' cutoff, in our DFT code, 4 runs (133 atoms): 222 to 280 s each on one H100.", "relaxations at each charge, in r²SCAN at the searches' cutoff, in our DFT code, 8 runs (133 atoms): 133 to 2,389 s each on 4 vCPUs (AMD EPYC 9755).", "relaxations of the film with the guest taken out, in r²SCAN at the searches' cutoff, in our DFT code, 7 runs (132 atoms): 164 to 694 s each on 4 vCPUs (AMD EPYC 9755).", "single points in r²SCAN, with the search for lower states, in our DFT code, 7 runs (132 atoms): 99 to 387 s each on 8 vCPUs (AMD EPYC 9755).", "single points in r²SCAN, then r²SCAN+rVV10, then PBEsol, with the search for lower states, in our DFT code, 24 runs (132 to 133 atoms): 40 to 388 s each on 8 vCPUs (AMD EPYC, AMD EPYC 9755).", "single points in HSE06, then DD-PBE0, with the search for lower states, in our DFT code, 4 runs (132 atoms): 13 to 18 s each on one H200.", "single points in HSE06, then DD-PBE0, with the search for lower states, in our DFT code, 20 runs (133 atoms): 23 to 63 s each on one H100.", "the free atom in r²SCAN, in our DFT code (1 atoms): 62 s on 8 vCPUs (AMD EPYC).", "the free atom in r²SCAN+rVV10, in our DFT code (1 atoms): 88 s on 8 vCPUs (AMD EPYC).", "the free atom in PBEsol, in our DFT code (1 atoms): 135 s on 8 vCPUs (AMD EPYC).", "the free atom in HSE06, in our DFT code (1 atoms): 79 s on 8 vCPUs (AMD EPYC).", "the free atom in DD-PBE0, in our DFT code (1 atoms): 151 s on 8 vCPUs (AMD EPYC 9755).", "the guest's own crystal, relaxed in r²SCAN, in our DFT code (1 atoms): 11 s on 8 vCPUs (AMD EPYC).", "the guest's own crystal, relaxed in r²SCAN+rVV10, in our DFT code (1 atoms): 13 s on 8 vCPUs (AMD EPYC).", "the guest's own crystal, relaxed in PBEsol, in our DFT code (1 atoms): 10 s on 8 vCPUs (AMD EPYC)."]}